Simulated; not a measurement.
{"formula": "CsPa2Br8", "space_group": "P-1", "property": "refractive index and optical absorption", "method": {"name": "r²SCAN+rVV10 by independent particles, moved to HSE06's gap, without excitons, local fields, phonons or spin–orbit coupling", "program": "dft", "known_error": "We have no test on magnets, and in our tests on 54 other crystals with direct gaps over 1.2 eV, it missed the refractive index measured below the gap by 3% on average."}, "notes": ["Spin–orbit coupling, which is left out, splits a partly filled f shell, and may change the gap and this spectrum markedly.", "The onsets share the error of HSE06's gap. We have no test on such magnets, and in our tests on four magnetic dioxides of actinides HSE06 missed the measured gap by 0.3 eV on average.", "Coordinates of k are in the reciprocal axes of the conventional cell.", "The remaining notes are on the crystal's structure and ground state.", "Few compounds of Pa have been made, so a missing competing phase is likelier than usual.", "A partly filled 5f shell has several states in r²SCAN, and a calculation can end in one that is up to 0.1 eV per atom above the lowest, with another gap and another ranking of the magnetic orders. An order of the 5f electrons can distort a crystal far more here than it really does: in our tests it strained a cubic one by 3.5%.", "r²SCAN puts the filled 5f levels of protactinium too high and the empty ones too low, so the real gap may be much wider than r²SCAN's, as it was by 1.5 to 2 eV in our tests of three dioxides.", "With spin–orbit coupling a gap in r²SCAN+rVV10 is usually too narrow, so it needn't be nearer the real one than the gap without.", "r²SCAN+rVV10 can choose the wrong magnetic order, or give one to a crystal that really has none."], "caution": "Some of these results are doubtful; see the notes after them.", "structure": {"cell": {"a": 7.511, "b": 7.525, "c": 9.131, "alpha": 69.79, "beta": 76.36, "gamma": 65.41}, "sites": [["Cs", "1a", 0, 0, 0], ["Pa", "2i", 0.2762, 0.2356, 0.4832], ["Br", "2i", 0.1387, 0.6801, 0.3826], ["Br", "2i", 0.1745, 0.2539, 0.206], ["Br", "2i", 0.3245, 0.8163, 0.6488], ["Br", "2i", 0.3468, 0.2596, 0.757]], "relaxed_in": "r²SCAN+rVV10", "starting_structure": "a calculated one from the Alexandria database"}, "values": {"refractive_index_at_long_wavelengths": 1.87, "electronic_permittivity": 3.49, "refractive_index_at_589_nm": 2.02, "refractive_index_at_589_nm_by_polarisation": {"at 34° from b": 1.88, "at 5° from c": 1.92, "at 49° from a": 2.25}, "birefringence_at_long_wavelengths": 0.145, "birefringence_at_589_nm": 0.367, "abbe_number": null, "onset_of_direct_absorption_at_1_per_μm_eV": 1.68, "onset_above_band_gap_eV": 0.01, "onset_of_direct_absorption_at_10_per_μm_eV": 4.49, "direct_absorption_at_589_nm_per_μm": 0.26, "efficiency_of_an_ideal_solar_cell_0.5_μm_thick_by_direct_absorption_percent": 19.7}, "ground_state": {"method": "r²SCAN+rVV10", "program": "dft", "energy_above_hull_meV_per_atom": 98, "magnetic_order": "ferromagnetic", "kind_of_order_is_decided_in_this_method": false}, "notes_on_the_results": {"notes": ["Every transition is moved up by 1.03 eV, which makes the least direct gap 1.68 eV, as in HSE06. That is also its band gap, to within 0.02 eV.", "The transition across r²SCAN+rVV10's least direct gap, at the zone-boundary point k = (0, 0.5, 0.5), is forbidden or nearly so: its Kane energy 2|p|²/m is under 0.01 eV. The first transition at that point whose mean Kane energy is 1 eV or more lies 2.75 eV higher.", "Some polarisation reaches 1 per μm at 1.68 eV, and each has done so by 2.67 eV. But they don't all reach it at once until 3.01 eV.", "Up to 9 eV, the mean ε₂, smoothed by 0.1 eV, has peaks of 0.92 at 2.4 eV, 0.59 at 3.0 eV and 3.6 at 6.7 eV.", "Light of 589 nm lies above the direct gap, so the index there is the real part of a complex one, which we haven't tested and which can change fast with the wavelength. The mean index doesn't rise from 656 nm to 486, where it is 2.07 and 1.79, so it has no Abbe number.", "Sunlight (AM1.5G) offers 23.3 mA/cm² above the band gap of 1.67 eV, of which a film 500 nm thick on a mirror, with no reflection at its front, absorbs 15.7. With only the radiative loss of a perfect absorber with that gap, a film's efficiency would be 19.7%. That is as uncertain as the absorption near the edge.", "The shift exceeds the gap that it corrects, so the strength of the absorption near the edge is uncertain. Where that absorption is strong, the index is uncertain too, even at long wavelengths. In a magnet one shift for all transitions is crude, and those within an ion's own shell, which colour many such crystals, are missing. With Pa, spin–orbit coupling could lower the edge by anything from almost nothing to about 1.2 eV, and no value from this spectrum is corrected for that. If p, d or f levels of Pa form a band edge, spin–orbit coupling mixes them, which can brighten a weak or forbidden transition, though not one that parity forbids, and can shrink the spread between polarisations. r²SCAN+rVV10 misplaces the f levels of Pa, so the transitions from or to them are unreliable.", "The remaining notes are on the crystal's structure and ground state.", "The crystal's relaxation began in space group C2/m with 11 atoms in the primitive cell, and didn't keep that symmetry.", "The ground state's moments on protactinium are the spins alone, without the orbital moments that spin–orbit coupling brings. The real moments on protactinium, and their order, may be quite different, or they may vanish.", "The magnetic order is undecided, since the lowest states are too close to rank with confidence.", "The gap depends on the order: in r²SCAN+rVV10 and on the same k-points, another state, with opposed spins and no net moment, has a gap that is 0.19 eV wider."]}, "run_times": {"this_property": ["HSE06 single point with band energies, 2 runs (11 atoms, 18 k-points, bands at 7 k-points, spin-polarised): 6.8 to 7.8 min each on 16 vCPUs (Intel Xeon).", "PBEsol+U single point, 2 runs (11 atoms, 8 k-points, spin-polarised): 21 to 48 s each on 4 vCPUs (Intel Xeon).", "PBEsol+U search for the lowest filling of the orbitals (11 atoms, 8 k-points, spin-polarised, light settings): 64 s on 4 vCPUs (Intel Xeon).", "r²SCAN+rVV10 single point with independent-particle optics, 2 runs (11 atoms, 100 k-points, spin-polarised): 68 s (1 k-point for the optics, 44 empty bands) and 17 min (98 empty bands, k·p interpolation between the k-points) on 16 vCPUs.", "Together these used 8.8 vCPU-hours."]}}